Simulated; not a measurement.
{"formula": "BaCu2As2", "space_group": "P4/nmm", "property": "plasma frequency and Fermi velocity", "method": {"name": "r²SCAN", "program": "The DFT code and BoltzTraP2 26.3.1", "known_error": "In our tests on 28 metals, its plasma frequencies missed the measured ones by 13% in the median and were mostly too high, most of all in the magnets Fe and FeSn, at 1.7 and 2.6 times the measured."}, "notes": ["BoltzTraP2 interpolated the bands from 115 irreducible k-points. The sums over the Fermi surface are at 300 K, without spin–orbit coupling. The plasma frequency is Drude's, unscreened. All electrons are taken to have one mean free path λ, which isn't calculated. Correlations that make electrons heavier are left out."], "values": {"plasma_frequency_eV": 4.31, "rms_fermi_velocity_1e5_m_per_s": 6.47, "resistivity_times_mean_free_path_1e-16_ohm_m2": 18.1, "lowest_plasma_frequency_eV": 1.9, "highest_plasma_frequency_eV": 5.1, "resistivity_times_mean_free_path_along_best_axis_1e-16_ohm_m2": 13.1, "resistivity_times_mean_free_path_along_worst_axis_1e-16_ohm_m2": 76.1}, "structure": {"origin_choice": 2, "cell": {"a": 4.439, "c": 10.106}, "sites": [["Ba", "2c", 0.25, 0.25, 0.2455], ["Cu", "2a", 0.75, 0.25, 0], ["Cu", "2c", 0.25, 0.25, 0.6173], ["As", "2b", 0.75, 0.25, 0.5], ["As", "2c", 0.25, 0.25, 0.8732]], "relaxed_in": "r²SCAN", "starting_structure": "a calculated one from the Alexandria database"}, "ground_state": {"method": "r²SCAN", "program": "dft", "energy_above_hull_meV_per_atom": 18, "magnetic_order": "none"}, "notes_on_the_results": {"notes": ["The plasma frequency is 5.10 eV in the ab plane and 1.90 along c, with a root mean square of 4.31. On their own k-mesh, these sums have 0.34 states per eV and atom at the Fermi level.", "The resistivity times λ is 13.1 × 10⁻¹⁶ Ω m² in the ab plane and 76.1 along c, with a harmonic mean of 18.1.", "The remaining notes are on the crystal's structure and ground state.", "Another structure of this formula, one from the Materials Project in space group I4/mmm, lies 10 meV per atom below the crystal."]}, "run_times": {"this_property": ["r²SCAN single point with band energies (10 atoms, 256 k-points, bands at 50 k-points): 25 s on 4 vCPUs (Intel Xeon).", "r²SCAN single point with band energies, 2 runs (10 atoms, 256 k-points): 15 s (bands at 115 k-points) and 46 s (bands at 320 k-points) on 16 vCPUs (Intel Xeon).", "BoltzTraP2, band interpolation and Boltzmann transport, 2 runs (10 atoms, 6 bands): 6 s (50 irreducible k-points) and 6 s (115 irreducible k-points) on 4 vCPUs (AMD EPYC).", "Together these used 19 vCPU-minutes."]}}